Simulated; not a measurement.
{"material": "amorphous SiO₂/largely crystalline HfO₂ with an oxide layer of U, at 3.6×10¹⁴ cations/cm²", "family": "thinner and thicker dipole layers between amorphous silica and largely crystalline hafnia", "design": {"dopant": "U", "codopant": null, "share": 50, "cations": 4}, "added_cations_1e14_per_cm2": {"U": 3.63}, "method": "Learned potentials made this structure. NEP89 quenched the two films, and PET-MAD relaxed them, and then, with every mass set to 25 u, melted the middle of the stack at 5000 K, held it at 3200 K for 4.5 ps, cooled it to 1400 K in 9 ps and then to 100 K, and relaxed it. r²SCAN at 500 eV (PAW, Γ point, dipole correction) then relaxed it for up to 12 steps, towards 0.12 eV/Å. Atoms tagged 0 stayed where the potentials put them, and those tagged 2 moved as one body. The undoped stacks' and crystalline oxides' values were calculated beforehand in the DFT code, with the same PAW files. A threshold shift is the vacuum step of a blank, which is the same stack with a layer of HfO₂, less this stack's. The blank's layer has as many cations as this one. What HSE06 adds to the blank is taken from a blank with eight. No cell was tested for whether bonds still join the silica to the hafnia.", "check_against_measurements": "At this dose the method failed its check. With La, Al and Y, mean shifts from the blank were 0.165 V off, where predicting no shift gives 0.166, though the three came out in the measured order. From the stack with no layer, which wasn't the check's zero, they were 0.05 V off. The measured values were interpolated or scaled from other doses, and the other elements and quantities are unchecked at this one. No measured shift was compared for U.", "limits": "There is no silicon channel, gate metal or fixed charge, and the layer was put at the interface by hand. The potentials have no explicit long-range electrostatics. PET-MAD's energies favour large dipoles more than r²SCAN's do, so it probably exaggerates differences between layers. The slab's free faces can set its gap. The melt's height is fixed by an assumed volume for each oxide, which the added thickness mostly repeats.", "note": "This is one small glass. Its step scatters from glass to glass by 0.6 to 1.2 V, depending on the layer, so only the mean of many is a prediction. A state's shares are as the DFT code divides it among the atoms, and another division would give other shares.", "zero_of_the_shifts": "The blank only adds HfO₂ to HfO₂, which should shift nothing, yet its vacuum step lies 0.21 ± 0.05 V from that of the stack with no layer, for an unknown cause. So the zero of these shifts is unsure by about that much, and those from the blank were mostly more negative than the measured ones.", "threshold_shift_of_all_cells_V": {"mean": -0.295, "standard_error": 0.068, "cells": 122, "mean_from_the_stack_with_no_layer": -0.094}, "r2SCAN": {"vacuum_step_hafnia_less_silica_eV": -1.333, "slab_gap_eV": 1.654, "highest_filled_state_shares": {"O": 0.95, "Si": 0.0, "Hf": 0.04, "U": 0.0}, "lowest_empty_state_shares": {"O": 0.1, "Si": 0.0, "Hf": 0.0, "U": 0.89}, "threshold_shift_V": -0.542, "largest_force_left_eV_per_angstrom": 0.543, "dopants": {"U": {"effective_coordination_number": 5.23, "oxygen_bond_angstrom": 2.071, "share_of_its_oxygens_on_Si": 0.42, "share_of_its_oxygens_on_Hf": 0.42}}, "Si_O_Si_bridges": 42, "oxygens_on_one_Si": 12, "O_O_bonds": 0}, "structure_from_the_learned_potentials": {"cell_angstrom": [10.5, 10.5, 29.0], "elements": "O Si Si Si O O O Si O O O Si Si O Si O Si Si Si O Si O O Si O O O Si Si O O O O O Si O O Si O O Si O O O O Si O O Si O O O O Si O Si O O O Si Si O O Si O O O O O O O O Hf O O Hf O O O O Hf O O Hf Hf O Hf O O O Hf O Hf O O O O O Hf O Hf O O O Hf O O Hf O O Hf Hf O O Hf O O O O Hf Hf O O O O Hf O Hf O O Hf O O O Hf O O O Hf O Hf O O Hf O O O O O U U O O O O O U O O U", "tags": "1110001111100100011011100101100111000101100000110010101100000111001000012121221112122112221111122121211122121111212222112211112222121122222211211111111111111111", "positions_angstrom": [[6.208, 1.964, 12.751], [4.299, 4.412, 11.389], [6.632, 7.044, 9.406], [1.159, 3.825, 6.2], [6.919, 7.622, 6.216], [6.469, 1.469, 6.437], [10.317, 3.974, 10.107], [10.304, 2.602, 11.01], [2.768, 0.852, 13.066], [7.402, 0.399, 11.212], [4.891, 10.333, 11.413], [8.874, 3.632, 6.526], [10.361, 4.846, 8.701], [3.654, 3.316, 12.398], [3.841, 4.795, 6.004], [1.033, 4.197, 7.787], [7.846, 0.888, 7.115], [7.148, 1.411, 9.965], [4.311, 0.427, 10.002], [4.77, 3.497, 5.605], [7.299, 4.366, 10.776], [10.109, 1.184, 10.252], [4.377, 5.086, 19.202], [8.081, 8.376, 7.1], [1.217, 0.791, 8.437], [9.352, 2.539, 12.33], [1.856, 8.238, 7.618], [6.17, 0.409, 12.303], [0.548, 10.46, 9.67], [8.982, 2.022, 6.819], [10.392, 9.069, 9.069], [5.753, 4.038, 10.89], [5.834, 7.56, 10.743], [5.784, 8.722, 15.911], [2.26, 1.358, 7.334], [3.602, 4.779, 7.603], [3.718, 9.927, 8.827], [6.584, 8.704, 14.528], [2.317, 4.683, 5.412], [7.801, 2.915, 10.134], [3.11, 3.627, 16.491], [7.567, 8.204, 8.659], [1.594, 2.268, 6.185], [10.159, 4.002, 5.574], [4.715, 6.122, 5.682], [6.066, 3.047, 6.488], [4.353, 5.849, 12.094], [5.55, 1.388, 9.594], [0.318, 7.854, 8.093], [0.245, 6.421, 8.867], [1.425, 9.938, 10.935], [8.157, 9.908, 6.558], [1.229, 2.586, 11.885], [4.162, 3.597, 8.545], [7.784, 4.575, 12.303], [5.061, 7.326, 12.205], [7.372, 3.883, 5.964], [3.384, 2.216, 8.146], [7.768, 0.681, 8.7], [3.17, 9.232, 7.451], [5.41, 7.195, 6.692], [3.562, 4.159, 9.957], [7.506, 5.722, 9.881], [2.777, 2.045, 11.941], [5.585, 6.609, 8.207], [2.811, 0.039, 6.558], [3.133, 1.42, 10.516], [9.612, 7.793, 6.972], [8.996, 4.578, 7.848], [4.389, 8.449, 6.76], [5.712, 3.369, 8.06], [1.044, 7.855, 13.0], [4.218, 10.479, 23.16], [1.768, 6.896, 18.033], [5.69, 10.48, 21.775], [3.179, 10.402, 19.439], [2.926, 8.736, 23.532], [8.211, 6.978, 21.58], [4.469, 7.121, 17.737], [7.029, 8.781, 19.915], [5.73, 1.634, 18.324], [8.214, 3.479, 21.582], [9.771, 6.834, 17.926], [4.218, 3.479, 23.162], [6.802, 5.232, 22.066], [4.177, 2.832, 17.489], [9.609, 9.994, 15.582], [5.686, 6.98, 21.773], [0.119, 1.729, 23.583], [0.119, 8.73, 23.585], [5.731, 8.802, 17.954], [0.511, 1.396, 16.177], [8.319, 3.516, 19.447], [7.004, 1.705, 19.954], [4.318, 1.742, 19.805], [2.965, 10.48, 21.574], [5.366, 8.728, 23.588], [1.85, 8.645, 19.916], [9.47, 3.479, 23.163], [6.992, 7.123, 18.01], [1.552, 5.234, 22.061], [1.729, 1.907, 19.828], [1.924, 3.716, 17.695], [1.63, 10.444, 18.169], [1.556, 1.731, 22.059], [0.434, 6.983, 21.77], [7.093, 5.234, 19.892], [6.806, 1.729, 22.068], [8.943, 1.376, 14.632], [9.57, 8.735, 19.586], [3.212, 7.003, 19.403], [8.36, 6.967, 19.455], [5.69, 3.48, 21.776], [9.866, 3.503, 17.996], [1.554, 8.732, 22.058], [0.439, 10.481, 21.769], [0.117, 5.231, 23.585], [5.364, 5.231, 23.588], [0.476, 10.496, 13.943], [0.372, 1.633, 18.238], [9.468, 6.98, 23.162], [8.216, 10.473, 21.582], [1.86, 5.137, 19.937], [8.18, 8.832, 14.879], [4.34, 8.716, 19.6], [8.349, 10.388, 19.429], [2.963, 3.482, 21.578], [9.473, 10.477, 23.162], [8.177, 5.232, 23.536], [8.179, 1.732, 23.537], [0.542, 8.594, 18.129], [2.923, 5.236, 23.532], [6.632, 5.496, 16.024], [4.475, 0.033, 17.872], [6.804, 8.73, 22.066], [2.959, 6.989, 21.576], [0.438, 3.482, 21.77], [2.927, 1.733, 23.531], [4.215, 6.982, 23.161], [5.367, 1.729, 23.588], [0.432, 5.251, 18.403], [9.472, 1.624, 19.648], [8.177, 8.729, 23.538], [3.151, 3.396, 19.466], [9.582, 10.434, 17.648], [6.102, 7.515, 13.442], [3.756, 8.293, 12.479], [6.757, 3.06, 15.179], [9.579, 5.209, 19.858], [7.843, 2.994, 13.753], [5.654, 5.361, 17.525], [10.027, 3.748, 14.591], [3.9, 4.98, 16.228], [6.278, 10.042, 13.625], [0.484, 8.768, 16.125], [2.416, 2.96, 15.19], [2.009, 9.358, 12.924], [6.828, 3.394, 18.013], [6.983, 0.046, 17.925], [0.565, 2.176, 14.385]]}, "structure_after_r2SCAN": {"cell_angstrom": [10.5, 10.5, 29.0], "elements": "O Si Si Si O O O Si O O O Si Si O Si O Si Si Si O Si O O Si O O O Si Si O O O O O Si O O Si O O Si O O O O Si O O Si O O O O Si O Si O O O Si Si O O Si O O O O O O O O Hf O O Hf O O O O Hf O O Hf Hf O Hf O O O Hf O Hf O O O O O Hf O Hf O O O Hf O O Hf O O Hf Hf O O Hf O O O O Hf Hf O O O O Hf O Hf O O Hf O O O Hf O O O Hf O Hf O O Hf O O O O O U U O O O O O U O O U", "tags": "1110001111100100011011100101100111000101100000110010101100000111001000012121221112122112221111122121211122121111212222112211112222121122222211211111111111111111", "positions_angstrom": [[6.005, 1.93, 12.783], [4.15, 4.372, 11.348], [6.606, 7.046, 9.407], [1.159, 3.825, 6.2], [6.919, 7.622, 6.216], [6.469, 1.469, 6.437], [10.314, 3.995, 10.091], [10.302, 2.607, 10.93], [2.643, 0.76, 13.086], [7.396, 0.494, 11.248], [4.909, 10.262, 11.355], [8.874, 3.632, 6.526], [10.361, 4.846, 8.701], [3.613, 3.264, 12.406], [3.841, 4.795, 6.004], [1.033, 4.197, 7.787], [7.846, 0.888, 7.115], [7.138, 1.443, 9.953], [4.311, 0.417, 9.989], [4.77, 3.497, 5.605], [7.194, 4.349, 10.896], [10.049, 1.183, 10.205], [3.991, 4.79, 18.724], [8.081, 8.376, 7.1], [1.217, 0.791, 8.437], [9.391, 2.68, 12.275], [1.856, 8.238, 7.618], [6.121, 0.386, 12.264], [0.52, 10.47, 9.65], [8.982, 2.022, 6.819], [10.392, 9.069, 9.069], [5.634, 4.079, 10.867], [5.633, 7.598, 10.591], [5.456, 8.41, 15.504], [2.26, 1.358, 7.334], [3.602, 4.779, 7.603], [3.718, 9.927, 8.827], [6.405, 8.492, 14.241], [2.317, 4.683, 5.412], [7.741, 2.961, 10.167], [2.762, 3.474, 15.916], [7.567, 8.204, 8.659], [1.594, 2.268, 6.185], [10.159, 4.002, 5.574], [4.715, 6.122, 5.682], [6.066, 3.047, 6.488], [4.067, 5.864, 11.924], [5.542, 1.398, 9.594], [0.318, 7.854, 8.093], [0.245, 6.421, 8.867], [1.403, 9.959, 10.914], [8.157, 9.908, 6.558], [1.219, 2.527, 11.783], [4.162, 3.597, 8.545], [7.52, 4.385, 12.501], [4.813, 7.316, 11.994], [7.372, 3.883, 5.964], [3.384, 2.216, 8.146], [7.768, 0.681, 8.7], [3.17, 9.232, 7.451], [5.41, 7.195, 6.692], [3.446, 4.088, 9.926], [7.447, 5.755, 10.055], [2.738, 1.971, 11.98], [5.585, 6.609, 8.207], [2.811, 0.039, 6.558], [3.152, 1.385, 10.555], [9.612, 7.793, 6.972], [8.996, 4.578, 7.848], [4.389, 8.449, 6.76], [5.712, 3.369, 8.06], [0.866, 7.819, 12.72], [3.841, 10.194, 22.568], [1.474, 6.626, 17.412], [5.313, 10.195, 21.183], [2.865, 10.146, 18.872], [2.548, 8.451, 22.94], [7.833, 6.693, 20.989], [4.226, 6.773, 17.261], [6.685, 8.441, 19.28], [5.42, 1.344, 17.561], [7.837, 3.194, 20.99], [9.469, 6.59, 17.334], [3.841, 3.194, 22.571], [6.425, 4.947, 21.475], [3.768, 2.522, 16.82], [9.331, 9.824, 15.056], [5.308, 6.695, 21.181], [-0.258, 1.444, 22.991], [-0.258, 8.445, 22.994], [5.411, 8.523, 17.504], [0.343, 1.266, 15.68], [8.003, 3.233, 18.916], [6.646, 1.414, 19.296], [4.0, 1.473, 19.124], [2.588, 10.195, 20.982], [4.989, 8.443, 22.996], [1.479, 8.344, 19.321], [9.093, 3.194, 22.571], [6.724, 6.72, 17.299], [1.175, 4.948, 21.469], [1.39, 1.638, 19.265], [1.632, 3.589, 17.153], [1.318, 10.179, 17.628], [1.178, 1.446, 21.468], [0.057, 6.697, 21.178], [6.719, 5.023, 19.29], [6.428, 1.444, 21.476], [8.566, 1.27, 14.352], [9.23, 8.48, 18.981], [2.85, 6.684, 18.858], [8.052, 6.7, 18.864], [5.313, 3.195, 21.184], [9.545, 3.203, 17.49], [1.177, 8.447, 21.467], [0.062, 10.196, 21.178], [-0.26, 4.946, 22.994], [4.986, 4.946, 22.997], [0.041, 10.457, 13.413], [0.043, 1.343, 17.738], [9.091, 6.695, 22.571], [7.839, 10.188, 20.99], [1.467, 4.899, 19.365], [7.98, 8.488, 14.626], [3.967, 8.423, 19.059], [8.007, 10.136, 18.857], [2.586, 3.197, 20.987], [9.096, 10.192, 22.57], [7.799, 4.947, 22.944], [7.802, 1.447, 22.946], [0.248, 8.321, 17.551], [2.546, 4.95, 22.94], [6.412, 4.655, 15.356], [4.172, -0.293, 17.299], [6.426, 8.445, 21.474], [2.581, 6.704, 20.985], [0.06, 3.197, 21.178], [2.549, 1.447, 22.94], [3.838, 6.696, 22.569], [4.99, 1.444, 22.997], [0.1, 4.992, 17.82], [9.133, 1.346, 19.143], [7.799, 8.444, 22.947], [2.836, 3.116, 18.895], [9.283, 10.231, 17.093], [5.949, 7.363, 13.147], [3.573, 8.318, 12.369], [6.276, 1.978, 15.414], [9.209, 4.958, 19.264], [7.185, 3.056, 14.156], [5.385, 5.077, 17.047], [9.253, 3.644, 14.696], [3.703, 4.755, 15.71], [6.245, 9.944, 13.524], [0.317, 8.676, 15.524], [1.879, 3.099, 14.622], [1.79, 9.325, 12.894], [6.432, 3.25, 17.575], [6.678, -0.276, 17.336], [-0.008, 2.19, 14.016]]}, "run_times": ["melt and quench of 2 cells with the learned potential PET-MAD, 64 runs (160 atoms): 1,976 to 4,891 s each on 4 vCPUs (AMD EPYC, Intel Xeon).", "r²SCAN relaxation, 128 runs (160 atoms): 357 to 4,882 s each on 16 vCPUs (AMD EPYC, Intel Xeon).", "HSE06 single point, 4 runs (160 atoms): 571 to 777 s each on 16 vCPUs (AMD EPYC)."]}